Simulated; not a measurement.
{"property": "how strain changes a hop's barrier", "host": "WC-type TaN", "formula": "TaN", "defect": "Mg on a site of Ta paired with a vacancy of Ta", "symbol": "Mg_Ta–v_Ta", "method": "Plane-wave PAW DFT, in a supercell of 96 sites with 5×5×4 k-points, Methfessel–Paxton smearing of 0.2 eV and the defect's own symmetry, at 0 K and without vibrations, dispersion or spin–orbit coupling. The starts are the lowest form and the highest saddle of the lowest path for long-range travel that a search with elastic bands had found in r²SCAN, without strain and with an older build. That path keeps the vacancy within 4.2 Å of the guest. PBEsol relaxed the atoms to 0.005 eV/Å without strain, and to 0.01 at each strain of the series. The saddle, to twice those forces, came from a minimum-mode search on 2×2×2 k-points that tested its curvature and order once but not its ends, and was mostly followed by relaxations across that mode and our own Newton steps along it. r²SCAN and RPBE each moved the atoms again, without strain. Each method has its own lattice and elastic constants, and its cutoff's middle is 510 eV in PBEsol, 570 eV in r²SCAN and 510 eV in RPBE. Each relaxed cell was searched for lower electronic states of that symmetry. A strained one starts from the unstrained structure and magnetic order, so another form may come lower under strain. Dipoles come from the stress less the perfect supercell's, averaged over the defect's own symmetry.", "known_error": "This kind missed its check against measurements. The main methods missed five measured migration volumes, all small and four of them in metals, by 93% of their mean size on average, and one in its sign. PBEsol came within 15% on average of ten activation volumes of diffusion in Cu, Ag, Au and Al, but those are mostly the vacancy's formation. Five interstitials' anisotropies at rest in bcc metals came within 4% on average, though four were measured only as one range. No compound or saddle's anisotropy was checked. The k-mesh suits the barrier and the migration volume, in which its error mostly cancels, but is coarse for each state's own relaxation volume and dipole. ", "definitions": "Strain and stress are positive in tension. The conventional cell's a lies along x and its b in the plane of x and y, and tensors are listed as xx, yy, zz, yz, xz and xy. The elastic dipole is minus the formation energy's slope in the strain, with the atoms' chemical potentials fixed. The relaxation volume is that energy's slope in the pressure, where 1 Å³ is 6.24 meV/GPa. It's the crystal's change of volume at a fixed number of sites. An atom's listed neighbours are only its nearest, and may leave out bonds that are over about a tenth longer. So these volumes and the series leave out the new site that a vacancy's atom may take elsewhere, which its formation volume and enthalpy would include. The barrier is the saddle's energy over the lowest form's, which needn't lie beside it, and leaves out the defect's formation. The migration dipole is the saddle's less the mean over the lowest form's orientations, and a positive migration volume means that pressure raises the barrier. Under biaxial strain the crystal is a film on the named plane with a free face, and under uniaxial stress a bar along the named direction with free sides, both by linear elasticity. Slopes are for the printed orientation under each equivalent plane or direction. The series takes at each sign the one that lowers the energy most, as if the defect could turn, and does so for the form and the saddle separately, so it gives the easiest copy of this hop, which needn't be enough for long-range travel. The barrier's slopes hold only while a strain splits the lowest form's orientations by less than kT.", "notes": ["In this host the slopes under biaxial strain or uniaxial stress may depend on the k-mesh. In three of eight repeats on a finer k-mesh in non-cubic metals, a single defect's slope under biaxial strain or uniaxial stress moved by 12 to 17%, while its volume held.", "Without strain, one such path runs only within one plane, or any equivalent one, and the search found none as low that spreads further."], "host_crystal": {"space_group": "P-6m2", "a_b_c_Å": {"PBEsol": [2.924, 2.924, 2.871], "r²SCAN": [2.936, 2.936, 2.885], "RPBE": [2.964, 2.964, 2.913]}, "volume_per_atom_Å3": {"PBEsol": 10.63, "r²SCAN": 10.77, "RPBE": 11.08}, "bulk_modulus_GPa": {"PBEsol": 359, "r²SCAN": 356, "RPBE": 319}, "elastic_constants_in_PBEsol_GPa": {"C11": 666, "C12": 216, "C13": 156, "C33": 852, "C44": 254, "C66": 225}}, "lowest_form": {"structure_in_PBEsol": {"point_group_within_0.04_Å": "m", "in_words": "One Mg has 6 N at 2.20 to 2.29 Å, and lies on a site of Ta, which in the perfect crystal has 6 neighbours at a mean 2.22 Å. A site of Ta, which in the perfect crystal has 6 neighbours at a mean 2.22 Å, is empty, with 6 N at 2.32 Å from its middle.", "nearest_atoms_Å": ["Mg -1.44 -0.01 0.00", "N -0.09 -0.90 -1.49", "N -0.09 -0.90 1.49", "N -1.46 1.74 -1.44", "N -1.46 1.74 1.44", "N -2.99 -0.86 -1.46", "N -2.99 -0.86 1.46", "N 1.42 1.81 -1.46", "N 2.99 -0.90 -1.47", "N 1.42 1.81 1.46", "N 2.99 -0.90 1.47"]}, "change_in_the_cell's_moment_μB": {"PBEsol": 0.0, "r²SCAN": 0.9, "RPBE": 0.0}, "guest's_moment_μB": {"PBEsol": 0.0, "r²SCAN": 0.1, "RPBE": 0.0}, "Bader_charges_and_volumes_in_PBEsol": "Mg +1.66 e and 4.8 Å³; the perfect host's N -1.57 e and 9.6 Å³; the perfect host's Ta +1.57 e and 11.6 Å³", "elastic_dipole_eV": {"PBEsol": [-2.0, -1.0, -27.4, 0.0, 0.0, -0.5], "r²SCAN": [-1.6, 0.0, -29.2, 0.0, 0.0, -0.7], "RPBE": [-0.5, 0.9, -25.4, 0.0, 0.0, -0.5]}, "relaxation_volume_Å3": {"PBEsol": -4.0, "r²SCAN": -4.1, "RPBE": -3.7}}, "saddle": {"structure_in_PBEsol": {"point_group_within_0.04_Å": "m", "in_words": "One Mg has 2 N at 2.05 Å and 2 N at 2.28 Å, and lies 0.36 Å from a site of Ta, which in the perfect crystal has 6 neighbours at a mean 2.22 Å. One Ta lies between the sites, with 2 N at 2.00 Å. A site of Ta, which in the perfect crystal has 6 neighbours at a mean 2.22 Å, is empty, with 6 N at 2.22 to 2.33 Å from its middle. A site of Ta, which in the perfect crystal has 6 neighbours at a mean 2.22 Å, is empty, with 6 N at 2.21 to 2.33 Å from its middle.", "nearest_atoms_Å": ["Mg -1.74 -1.12 0.00", "Ta 0.28 0.37 0.00", "N 1.51 0.84 -1.51", "N 1.51 0.84 1.51", "N -3.00 -1.78 -1.48", "N -3.00 -1.78 1.48", "N -1.44 0.78 -1.43", "N -1.44 0.78 1.43", "N -0.05 -1.70 -1.41", "N -0.05 -1.70 1.41", "N 0.00 3.43 -1.50", "N 0.00 3.43 1.50", "N 3.01 -1.79 -1.48", "N 3.01 -1.79 1.48"]}, "Bader_charges_and_volumes_in_PBEsol": "Mg +1.62 e and 4.4 Å³; Ta +2.04 e and 12.8 Å³", "elastic_dipole_eV": {"PBEsol": [1.8, -2.0, -30.2, 0.0, 0.0, 4.1], "r²SCAN": [2.2, -1.1, -30.8, 0.0, 0.0, 3.6], "RPBE": [3.5, 0.0, -28.5, 0.0, 0.0, 3.8]}, "relaxation_volume_Å3": {"PBEsol": -3.9, "r²SCAN": -3.9, "RPBE": -3.6}}, "hop": {"largest_moves_between_its_ends": "Ta by (1.5, -2.6, 0.0) Å", "barrier_eV": {"PBEsol": 3.12, "r²SCAN": 3.34, "RPBE": 3.12}, "migration_dipole_eV": {"PBEsol": [3.4, -0.5, -2.8, 0.0, 0.0, 4.1], "r²SCAN": [3.0, -0.3, -1.6, 0.0, 0.0, 3.6], "RPBE": [3.4, -0.1, -3.1, 0.0, 0.0, 3.8]}, "migration_volume_Å3": {"PBEsol": 0.1, "r²SCAN": 0.2, "RPBE": 0.1}, "slopes_of_the_barrier": {"meV_per_%_of_biaxial_strain": {"(0 0 1)": {"PBEsol": -39, "r²SCAN": -32, "RPBE": -43}}, "meV_per_%_of_strain_under_uniaxial_stress": {"[1 0 0]": {"PBEsol": -39, "r²SCAN": -32, "RPBE": -38}, "[1 1 0]": {"PBEsol": -47, "r²SCAN": -41, "RPBE": -47}, "[0 1 0]": {"PBEsol": 44, "r²SCAN": 39, "RPBE": 39}}}, "classical_rates_with_an_assumed_prefactor_of_1e13_per_s": {"at_400_°C": {"log10_of_hops_per_s": {"PBEsol": -10.4, "r²SCAN": -12.0, "RPBE": -10.4}, "factor_at_1_GPa_of_pressure": {"PBEsol": 0.99, "r²SCAN": 0.98, "RPBE": 0.99}, "range_of_the_methods_in_decades": 1.7}}}, "agreement_of_the_methods": "Each of the defect's volumes and slopes has 3 methods. Of the 6 that aren't close to zero, they agree on every sign, and their range is a median 12% of the largest size.", "series_in_PBEsol": {"hydrostatic_pressure": {"volume_change_%": [-1.5, 0.0, 1.5], "pressure_GPa": [5.57, 0.0, -5.19], "lowest_form": {"mean_distance_from_Mg_to_its_6_nearest_N_Å": [2.237, 2.254, 2.27], "mean_distance_from_an_empty_site_of_Ta_to_its_neighbours_Å": [2.302, 2.321, 2.34]}, "saddle": {"mean_distance_from_Mg_to_its_4_nearest_N_Å": [2.151, 2.166, 2.183], "mean_distance_from_an_empty_site_of_Ta_to_its_neighbours_less_any_that_has_left_its_site_Å": [2.265, 2.279, 2.292]}, "barrier_eV": [3.128, 3.124, 3.121]}, "biaxial_strain_on_(0 0 1)": {"strain_%": [-2.0, -1.0, 0.0, 1.0, 2.0], "stress_GPa": [-17.87, -8.59, 0.0, 7.93, 15.24], "volume_change_per_unit_strain": 1.63, "lowest_form": {"mean_distance_from_Mg_to_its_6_nearest_N_Å": [2.226, 2.24, 2.254, 2.268, 2.283], "mean_distance_from_an_empty_site_of_Ta_to_its_neighbours_Å": [2.285, 2.303, 2.321, 2.339, 2.358]}, "saddle": {"mean_distance_from_Mg_to_its_4_nearest_N_Å": [2.146, 2.156, 2.166, 2.176, 2.185], "mean_distance_from_an_empty_site_of_Ta_to_its_neighbours_less_any_that_has_left_its_site_Å": [2.252, 2.265, 2.279, 2.292, 2.306]}, "barrier_eV": [3.168, 3.154, 3.124, 3.076, 3.012]}, "uniaxial_stress_along_[1 0 0]_unless_another_is_named": {"strain_%": [-1.0, 0.0, 1.0], "stress_GPa": [-6.01, 0.0, 5.63], "volume_change_per_unit_strain": 0.58, "lowest_form": {"direction": ["[1 0 0]", null, "[0 1 0]"], "mean_distance_from_Mg_to_its_6_nearest_N_Å": [2.251, 2.254, 2.259], "mean_distance_from_an_empty_site_of_Ta_to_its_neighbours_Å": [2.315, 2.321, 2.328]}, "saddle": {"direction": ["[0 1 0]", null, "[1 1 0]"], "mean_distance_from_Mg_to_its_4_nearest_N_Å": [2.165, 2.166, 2.164], "mean_distance_from_an_empty_site_of_Ta_to_its_neighbours_less_any_that_has_left_its_site_Å": [2.273, 2.279, 2.282]}, "barrier_eV": [3.079, 3.124, 3.083]}}, "run_times": ["PBEsol relaxation and search for lower states of the perfect supercell, in the DFT code (96 atoms): 102 s on 32 vCPUs (AMD EPYC).", "PBEsol relaxation and search for lower states, in the DFT code (95 atoms): 758 s on 32 vCPUs (AMD EPYC).", "PBEsol relaxations and searches for lower states under strain of the perfect supercell, in the DFT code, 5 runs (96 atoms): 244 to 981 s each on 32 vCPUs (AMD EPYC, Intel Xeon).", "PBEsol relaxations and searches for lower states under strain, in the DFT code, 3 runs (95 atoms): 1,552 to 3,186 s each on 32 vCPUs (AMD EPYC).", "PBEsol saddle search, in the DFT code (95 atoms): 549 s on 32 vCPUs (Intel Xeon).", "PBEsol saddle search and search for lower states, in the DFT code (95 atoms): 2,203 s on 32 vCPUs (AMD EPYC 9755).", "PBEsol saddle searches and searches for lower states under strain, in the DFT code, 3 runs (95 atoms): 4,501 to 5,722 s each on 32 vCPUs (AMD EPYC 9755, Intel Xeon).", "r²SCAN relaxation and search for lower states of the perfect supercell, in the DFT code (96 atoms): 177 s on 32 vCPUs (AMD EPYC).", "r²SCAN relaxation and search for lower states, in the DFT code (95 atoms): 5,215 s on 32 vCPUs (AMD EPYC 9755).", "r²SCAN saddle search and search for lower states, in the DFT code (95 atoms): 14,289 s on 32 vCPUs (AMD EPYC 9755).", "RPBE relaxation and search for lower states of the perfect supercell, in the DFT code (96 atoms): 99 s on 32 vCPUs (AMD EPYC).", "RPBE relaxation and search for lower states, in the DFT code (95 atoms): 2,340 s on 32 vCPUs (AMD EPYC 9755).", "RPBE saddle search and search for lower states, in the DFT code (95 atoms): 2,291 s on 32 vCPUs (Intel Xeon)."]}